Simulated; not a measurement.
{"formula": "La3AuSiSe7", "space_group": "P6_3", "property": "electronic permittivity and Born charges", "method": {"name": "HSE06 perturbation theory, with the ions held, on the structure from r²SCAN+rVV10", "program": "dft", "known_error": "In our tests of HSE06 on 19 crystals without moments, the electronic permittivity was typically 2% from the measured one, and at worst 35% too low."}, "notes": ["The indices and the reflectance, at normal incidence, hold well below the gap and above the vibrations, and the polarisability is by Clausius and Mossotti's relation. A single permittivity is a mean over directions, and the single index and the reflectance follow from the mean electronic permittivity. The principal indices are listed lowest first, and the birefringence is their spread.", "Tensors have x along a and y in the plane of a and b, and a Born tensor is that of the atom at its site's listed position, with a row for each direction of the field. An element's sites are numbered in the structure's order.", "The structure's stability wasn't tested in HSE06.", "The values leave out spin–orbit coupling.", "The remaining notes are on the crystal's structure and ground state.", "The gap in r²SCAN+rVV10 is typically 20 to 30% too narrow, by our tests."], "structure": {"cell": {"a": 10.784, "c": 6.115}, "sites": [["La", "6c", 0.1262, 0.3567, 0], ["Au", "2a", 0, 0, 0.4749], ["Si", "2b", "1/3", "2/3", 0.5894], ["Se", "2b", "1/3", "2/3", 0.2213], ["Se", "6c", 0.0935, 0.2671, 0.4873], ["Se", "6c", 0.1098, 0.5851, 0.7333]], "relaxed_in": "r²SCAN+rVV10", "starting_structure": "a guess, made by putting other elements into another crystal's structure, and relaxing or resizing it with learned potentials"}, "values": {"electronic_permittivity": 7.51, "refractive_index": 2.74, "principal_refractive_indices": [2.696, 2.763, 2.763], "birefringence": 0.067, "reflectance_below_the_gap": 0.217, "electronic_polarisability_Å3_per_formula_unit": 50.3, "electronic_permittivity_tensor": [[7.64, 0, 0], [0, 7.64, 0], [0, 0, 7.27]], "born_charges_e": [{"site": "La", "mean": 4.14, "tensor": [[3.49, -0.19, -0.39], [-0.1, 4.95, -0.61], [-0.25, -0.11, 3.98]]}, {"site": "Au", "mean": 0.42, "tensor": [[0.54, -0.01, 0], [0.01, 0.54, 0], [0, 0, 0.17]]}, {"site": "Si", "mean": 2.71, "tensor": [[2.52, 0.2, 0], [-0.2, 2.52, 0], [0, 0, 3.09]]}, {"site": "Se1", "mean": -2.11, "tensor": [[-1.89, -0.03, 0], [0.03, -1.89, 0], [0, 0, -2.56]]}, {"site": "Se2", "mean": -2.34, "tensor": [[-2.78, -0.15, -0.07], [-0.26, -1.67, 0.14], [0.05, 0.15, -2.57]]}, {"site": "Se3", "mean": -2.14, "tensor": [[-2.53, 0.18, -0.11], [0.31, -2.24, 0.22], [-0.19, 0.16, -1.65]]}]}, "ground_state": {"method": "r²SCAN+rVV10", "program": "dft", "energy_above_hull_meV_per_atom": 0, "magnetic_order": "none"}, "run_times": {"this_property": ["HSE06 single point (24 atoms, 12 k-points): 52 s on 16 vCPUs (Intel Xeon).", "HSE06 DFPT permittivity and Born charges with their ground state (24 atoms, 12 k-points, further k-points of its own for the field's response): 2.4 min on 32 vCPUs (AMD EPYC).", "Together these used 90 vCPU-minutes."]}}